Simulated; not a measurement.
{"formula": "Cu2CdSiTeSe3", "space_group": "Cm", "property": "point defect", "of": {"defect": "F on Te's site"}, "method": {"name": "HSE06 supercell at one k-point, with the atoms held where r²SCAN left them after a search in PBEsol, and corrected for its size", "program": "VASP 6.6.1, with our DFT code for the band gap and the permittivities, and pydefect 0.10.1 for the correction", "known_error": "Twenty donors' levels were 0.13 eV from measured ones on average, but the eight deeper than 0.1 eV were 0.3 off and the worst 1.2."}, "notes": ["Charges from +1 to −3 were calculated, in a supercell of 48 atoms whose images lie 10.7 Å apart. There, at one mean-value k-point, away from Γ, VASP relaxed 19 defect structures with PBEsol, and then, with r²SCAN, the best at each charge that the defect held. A relaxation stops, often at its first step in the second functional, once it is predicted to gain under 4 meV more in the first or 8 meV in the second, and that gain is counted. One that runs out of steps may have up to 50 meV left. The size correction (after Kumagai and Oba) uses a static permittivity of 11.2 to 12.0 by axis.", "Only the nearest neighbours are listed, so longer bonds may be left out.", "A shallow level's depth isn't the hybrid's own, since the model takes its mass and permittivity from the study in r²SCAN.", "The remaining notes are on the crystal's structure and ground state.", "r²SCAN puts Cu's and Ag's filled d levels too high, so such a compound's gap is typically 0.6 to 1.1 eV too narrow, and can close."], "values": {"host_band_gap_eV": 1.37, "stable_charges": [1, 0], "transition_levels": [{"charges": "+1/0", "above_valence_band_eV": 1.36, "below_conduction_band_eV": 0.01, "kind": "shallow donor"}]}, "structure": {"cell": {"a": 8.287, "b": 8.237, "c": 6.878, "beta": 126.03}, "sites": [["Cu", "4b", 0, 0.2373, 0], ["Cd", "2a", 0.4943, 0, 0.4776], ["Si", "2a", 0.9767, 0, 0.4798], ["Te", "2a", 0.3524, 0, 0.7599], ["Se", "2a", 0.8913, 0, 0.7448], ["Se", "4b", 0.3576, 0.2779, 0.2237]], "relaxed_in": "r²SCAN", "starting_structure": "a calculated one from the Open Quantum Materials Database"}, "ground_state": {"method": "r²SCAN", "program": "our DFT code", "energy_above_hull_meV_per_atom": 21, "magnetic_order": "none"}, "notes_on_the_results": {"notes": ["VASP then ran HSE06 on four of the defect's structures and on the perfect cell, with the atoms held. Those are the states that were stable in r²SCAN or might become so, and the hybrid hasn't tested any other charge. The valence-band top is the perfect cell's highest level, moved by r²SCAN's step from its k-point to the true top, and the gap of 1.4 eV is HSE06's by our DFT code. These values leave out spin–orbit coupling, which narrows the ground state's gap by 0.06 eV.", "As the Fermi level rises through the gap, the defect's charge goes from +1 to 0. (+1/0) is shallow: no deeper state of its electron was found, and a hydrogen-like model with a calculated band mass of 0.13 free-electron masses binds it by roughly 0.013 eV. No negative state was found to be stable in the gap (though the crossing (+1/−1) lies only 0.15 eV inside the conduction band).", "Counting from the valence-band top, the study from r²SCAN's energies, in the same gap, has (+1/0) shallow, about 0.013 eV from the conduction-band bottom by a hydrogen-like model.", "At a charge of +1, it has 1 Si at 1.62 Å, where Te had 1 Si at 2.52 Å, 2 Cu at 2.56 Å and 1 Cd at 2.80 Å (of which 2 Cu are now 3.73 Å away and 1 Cd is now 3.32 Å away), and lies 1.0 Å off the site."]}, "run_times": {"this_property": ["Our DFT code, r²SCAN single point (8 atoms, 60 k-points): 6 s on 4 vCPUs (AMD EPYC 9R45).", "Our DFT code, HSE06 single point with band energies (8 atoms, 75 k-points, bands at 3 k-points): 87 s on 16 vCPUs (Intel Xeon 6975P-C).", "Our DFT code, r²SCAN single point with band energies (8 atoms, 5×5×5 k-mesh, bands at 4 k-points): 13 s on 4 vCPUs (Intel Xeon 6975P-C).", "Our DFT code, r²SCAN DFPT Γ-point phonons, permittivity and Born charges with their ground state (8 atoms, 200 k-points, further k-points of its own for the field's response): 3.0 min on 16 vCPUs (AMD EPYC).", "pydefect, finite-size charge corrections, 23 runs: 2 to 3 s each on 4 vCPUs (AMD EPYC), summing to 57 s.", "Its runs, timed or not, include those on the perfect crystal, and the semilocal search for the defect's structures."]}}